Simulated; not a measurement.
{"what": "the Ge 2p and N 1s XPS lines at a defect", "defect": "a dangling bond on Ga, backed by three N", "passivant": "Ge in place of the Ga", "place": "0.8 Å into the GaN from interface 1, the Ga face, (0001), of GaN under Al₂SiO₅", "stack": "Al₂SiO₅ on GaN(0001)", "series": ["XPS lines: one dangling bond's passivants (at H165, a dangling bond on Ga, backed by three N) in a stack of Al₂SiO₅ on GaN(0001), by the passivant"], "model": "The clean cell has 275 atoms and is 11.5 × 11.5 Å in the plane. It repeats 13 Å of GaN and 11 Å of amorphous Al₂SiO₅, with no vacuum. The cell is a periodic stack of 13 Å of GaN(0001), at its own r²SCAN lattice in the plane, and 11 Å of amorphous Al₂SiO₅, of about 2.8 g/cm³. The channel's two faces have 14 Ga–O, 7 N–Al, 5 N–Si, 3 N–H and 1 Ga–H bonds. The film has just enough oxygen to close every shell. The learned potentials NEP89 and PET-MAD melted the film and cooled it over about 110 ps, with restraints that kept the faces' chosen bonds, the layers and a small dipole, and kept it from crystallising. It was chosen from several such quenches for a clean gap and a weak field in the channel, in r²SCAN. r²SCAN made and undid 12 defects in it, to let it settle, and relaxed its atoms and its period. A real interface has many local structures, and this is only one model.", "method": "XPS binding energies by ΔSCF in VASP 6.6.1, with plane waves to 420 eV and PAW potentials, in the screened hybrid HSE06, the meta-GGA r²SCAN and the GGA PBEsol, each self-consistent. A binding energy is the total energy with one core electron taken from one atom, less the ground state's, with the atoms held. The valence electrons relax about the hole. The hole is spherical and has no spin, and the other core electrons are frozen, so there are no multiplets, spin–orbit splittings, satellites or widths. The structures were relaxed beforehand in our DFT code's HSE06. The runs have the one k-point (¼, ¼, ¼). The electron leaves the cell, and the hole's periodic images are removed by this study's own solution of Komsa and Pasquarello's model, with the layers' calculated optical permittivities. That leaves a lone hole at its nearest interface, with the thick layer on each side going on for ever, and with any layer of under 8.5 Å between them as it is. No layer has free carriers. The defect has the lowest form that a search found near its site, from starts that were built by rule or proposed by learned potentials. It's named as it was built, and its bonds show what it became. Only a few of the added and near atoms have a hole. Most near ones were picked for a bond to an added atom or for the largest change of their potential in our DFT code, so they aren't typical. Each charge has the spin that a search for lower electronic states found in our DFT code, and keeps it with the hole. Of the charges that stayed at the defect, those given are up to three that HSE06 has lowest as the Fermi level crosses the gap of GaN, with the one at its top, and the neutral one of a bare O vacancy. None under −4 was tried, and those over +4 only for some impurities and added protons. The defect's own images are removed by that model too, with static permittivities, and its cell is lined up with the clean stack at the far atoms. The PAW files are Al_GW, Ga_d, Ge_d_GW, H, N, O and Si_GW. VASP's warning from BRMIX comes once, as a charged cell's run starts from neutral atoms' densities, and is harmless there. Where mixing didn't settle, a run went on by direct minimisation, and any error from FEXCP is that first try's.", "known_errors": "Against measurements, this study's HSE06 values (r²SCAN's at metals) were off on average by 0.32 eV (28.4%) in 55 shifts of atoms at interfaces or defects (with the right sign in 50 of the 51 of 0.3 eV or more), 0.33 eV (12.1%) in 16 shifts between layers (with the right sign in 16 of the 16 of 0.3 eV or more) and 0.42 eV (42% of a typical shift of 1 eV) in 38 lines counted from another element's or from a metal's Fermi level. Our marks are 25% with nine right signs in ten for each of the first two groups, and 0.5 eV for the third. By those, the first misses. Without GeO₂'s values, whose miss led us to change Ge's PAW file, the first group was 0.29 eV (26.6%) off, and the first misses. 49 more measured values have no calculated one. A measured peak's assignment to a bonding is itself often inferred, and some were measured on another shell, as Ga's and Ge's 3d. Of the shifts in the first two groups, Ge's 5 were 0.70 eV (39%) off, too small. As a test of the frozen core, HSE06's shifts between gas molecules were set against all-electron ΔSCF in PySCF: Ge 2p was, on average over 4 shifts, 0.04 eV (1%) too large; N 1s was, on average over 5 shifts, 0.07 eV (2%) off. In r²SCAN, a cell of twice the area moved six shifts in three clean stacks by up to 0.04 eV (4% of a shift of 1 eV), and a 4 × 4 mesh of k-points by up to 0.01. A shift between two layers includes this model's interface dipole. Its error can only be judged from the band offsets, which have the functional's own error too. Over this study's defects the size checks average 0.02, 0.03 and 0.07 eV at charges 0, ±1 and ±2 (about 9, 3 and 6% of the initial-state changes), though far-reaching forms have none. At ±3 and ±4, where few have one, the correction for the defect's images averages 0.4 eV (25%). No higher charge has one, so those are the least sure. ", "notes": ["An unpaired electron splits the lines of the atoms that it lies on, and the values are of the mean.", "No value is given where the hole pulls an empty level under the filled ones, and draws electrons into it, which sudden photoemission need not do. That is so in r²SCAN and PBEsol for Ge276 in charge +2 and Ge276 in charge +1.", "No value is given where it wasn't run, as r²SCAN's hole had drawn electrons into an empty level. That is so in HSE06 for Ge276 in charge +1."], "conventions": "A shift is positive where the binding energy is higher, and counts from a layer's mean line in the clean stack: N 1s from that of the GaN. A mean line is that of the layer's regular inner atoms, with their mean initial state and the mean screening of up to three of them. A shift's initial-state part is that of the core's Kohn–Sham level in the ground state, and its final-state part is the rest, which comes from how the hole is screened. Each binding energy is calculated as a difference from the same line in a gas, and put on an absolute scale by the measured N 1s at 405.56 eV in NH₃ (as given in Huang, J. Chem. Theory Comput., 20, 7990, 2024). A shift uses no measured value. The valence edge of GaN is its bulk's, at the layer's middle in the clean stack, in each functional's own bands, and a crystal's includes spin–orbit coupling. Its distance from this cell's last filled level is our DFT code's, with r²SCAN's for PBEsol. A measurement from the Fermi level is higher by that level's height over the edge. An IAO charge is an atom's charge in our DFT code's intrinsic atomic orbitals, in HSE06, without the hole. Atoms keep their numbers in the clean stack. A depth counts from the plane that divides two layers, which an interface's own atoms can lie on either side of. Interface 1 is the Ga face, (0001), of GaN under Al₂SiO₅. Interface 2 is the N face, (000-1), of GaN under Al₂SiO₅. Added atoms follow the last. A change is an atom's binding energy with the defect, less its own in the clean stack. Places in Å count from the defect's centre, with z across the layers.", "mean_lines_of_the_clean_stack": [{"line": "N 1s", "layer": "GaN", "inner_atoms": 45, "of_which_a_hole_counts_in_the_mean": 1, "shift_eV": "the zero", "N 1s binding energy from the valence edge of GaN, eV": {"HSE06": 395.26, "r²SCAN": 395.72, "PBEsol": 396.19}, "standard_deviation_of_their_initial_state_shifts_in_PBEsol_eV": 0.06, "slope_of_the_layer's_initial_state_shifts_along_z_in_PBEsol_eV_per_nm": 0.02, "part of the line that is screening by the other layers, in the continuum model, eV": 0.04}], "the_same_atoms_in_the_clean_stack": [{"atom": "N134", "place": "1.6 Å into the GaN from interface 1", "bonds_angstrom": {"Ga149": 1.916, "Ga139": 1.935, "Ga119": 1.937, "Ga150": 1.974}, "iao_charge": -0.86, "N 1s shift, eV": {"HSE06": 0.0, "r²SCAN": 0.0, "PBEsol": 0.0}, "parts_of_PBEsol's_shift_eV": {"initial_state": -0.11, "final_state": 0.11}}, {"atom": "N132", "place": "1.6 Å into the GaN from interface 1", "bonds_angstrom": {"Ga146": 1.932, "Ga117": 1.94, "Ga147": 1.942, "Ga150": 1.953}, "iao_charge": -0.86, "N 1s shift, eV": {"HSE06": -0.04, "r²SCAN": -0.04, "PBEsol": -0.04}, "parts_of_PBEsol's_shift_eV": {"initial_state": -0.15, "final_state": 0.11}}], "with_the_defect": [{"charge": "+2", "net_spin_moment_mu_B": 0, "Fermi levels at which our DFT code's HSE06 has it lowest of the charges that stayed at the defect, in eV over the valence edge of GaN where that layer comes nearest, in a gap of 3.21 eV": [0.0, 1.14], "place": "1.3 Å into the GaN from interface 1", "new_bonds_angstrom": {"N132–Ge276": 1.8, "N134–Ge276": 1.81, "N135–Ge276": 1.81}, "atoms_with_a_hole": [{"atom": "Ge276", "which": "added", "place": "1.3 Å into the GaN from interface 1", "bonds_angstrom": {"N132": 1.801, "N135": 1.808, "N134": 1.812}, "bond_angles_degrees": [118, 119, 120], "iao_charge": 1.33, "Ge 2p binding energy from the valence edge of GaN, less that of gaseous GeH₄ from the vacuum, eV": {"HSE06": -5.76}}, {"atom": "N134", "which": "bonded to the added Ge", "place": "1.5 Å into the GaN from interface 1", "bonds_angstrom": {"Ge276": 1.812, "Ga149": 1.984, "Ga139": 2.014, "Ga119": 2.126}, "iao_charge": -0.84, "N 1s shift, eV": {"HSE06": 2.07, "r²SCAN": 1.98, "PBEsol": 1.83}, "parts_of_PBEsol's_shift_eV": {"initial_state": 1.93, "final_state": -0.1}, "change_eV": {"HSE06": 2.07, "r²SCAN": 1.98, "PBEsol": 1.83}, "parts_of_PBEsol's_change_eV": {"initial_state": 2.04, "final_state": -0.21}}, {"atom": "N132", "which": "bonded to the added Ge", "place": "1.5 Å into the GaN from interface 1", "bonds_angstrom": {"Ge276": 1.801, "Ga146": 2.002, "Ga147": 2.015, "Ga117": 2.08}, "iao_charge": -0.84, "N 1s shift, eV": {"HSE06": 1.91, "r²SCAN": 1.82, "PBEsol": 1.69}, "parts_of_PBEsol's_shift_eV": {"initial_state": 1.75, "final_state": -0.06}, "change_eV": {"HSE06": 1.95, "r²SCAN": 1.86, "PBEsol": 1.73}, "parts_of_PBEsol's_change_eV": {"initial_state": 1.9, "final_state": -0.17}}], "near_atoms_angstrom": {"Ge276": [0.0, 0.0, 0.0], "N132": [-1.71, -0.51, -0.23], "N135": [0.42, 1.75, -0.17], "N134": [1.33, -1.22, -0.17], "N105": [0.03, 0.01, -2.77], "Ga120": [0.47, 1.83, -2.28], "Ga117": [-1.78, -0.52, -2.31], "Ga119": [1.39, -1.28, -2.29], "Ga147": [-3.1, 0.84, 0.33], "Ga149": [0.91, -3.1, 0.3], "Ga146": [-2.19, -2.37, 0.33], "Ga136": [2.21, 2.34, 0.48], "Ga144": [-0.93, 3.13, 0.39], "Ga139": [3.21, -0.74, 0.38], "O175": [-0.7, 0.88, 3.21], "N131": [-0.82, -3.55, -0.35], "N126": [-2.63, 2.61, -0.32]}, "PBEsol's initial-state changes of the near atoms' lines, with no hole, eV": {"N132 1s": 1.9, "N135 1s": 1.73, "N134 1s": 2.04, "N105 1s": 1.13, "Ga120 2p": 1.1, "Ga117 2p": 1.17, "Ga119 2p": 1.25, "Ga147 2p": 0.94, "Ga149 2p": 0.96, "Ga146 2p": 0.96, "Ga136 2p": 0.92, "Ga144 2p": 0.92, "Ga139 2p": 0.9, "O175 1s": 1.06, "N131 1s": 0.77, "N126 1s": 0.75}}, {"charge": "+1", "net_spin_moment_mu_B": 1, "hirshfeld_spins_in_dft's_HSE06": {"N134": 0.1, "Ge276": 0.49}, "Fermi levels at which our DFT code's HSE06 has it lowest of the charges that stayed at the defect, in eV over the valence edge of GaN where that layer comes nearest, in a gap of 3.21 eV": [1.15, 1.74], "place": "0.9 Å into the GaN from interface 1", "new_bonds_angstrom": {"N132–Ge276": 1.9, "N134–Ge276": 1.92, "N135–Ge276": 1.91}, "atoms_with_a_hole": [{"atom": "Ge276", "which": "added", "place": "0.9 Å into the GaN from interface 1", "bonds_angstrom": {"N132": 1.897, "N135": 1.912, "N134": 1.915}, "bond_angles_degrees": [108, 109, 110], "iao_charge": 0.99}, {"atom": "N134", "which": "bonded to the added Ge", "place": "1.5 Å into the GaN from interface 1", "bonds_angstrom": {"Ge276": 1.915, "Ga149": 1.958, "Ga139": 1.985, "Ga119": 2.018}, "iao_charge": -0.84, "N 1s shift, eV": {"HSE06": 1.06, "r²SCAN": 1.01, "PBEsol": 0.92}, "parts_of_PBEsol's_shift_eV": {"initial_state": 1.04, "final_state": -0.12}, "change_eV": {"HSE06": 1.06, "r²SCAN": 1.01, "PBEsol": 0.92}, "parts_of_PBEsol's_change_eV": {"initial_state": 1.15, "final_state": -0.23}}, {"atom": "N132", "which": "bonded to the added Ge", "place": "1.5 Å into the GaN from interface 1", "bonds_angstrom": {"Ge276": 1.897, "Ga146": 1.975, "Ga147": 1.987, "Ga117": 1.998}, "iao_charge": -0.84, "N 1s shift, eV": {"HSE06": 0.92, "r²SCAN": 0.87, "PBEsol": 0.79}, "parts_of_PBEsol's_shift_eV": {"initial_state": 0.88, "final_state": -0.09}, "change_eV": {"HSE06": 0.96, "r²SCAN": 0.91, "PBEsol": 0.83}, "parts_of_PBEsol's_change_eV": {"initial_state": 1.03, "final_state": -0.2}}], "near_atoms_angstrom": {"Ge276": [0.0, 0.0, 0.0], "N132": [-1.7, -0.49, -0.68], "N135": [0.41, 1.76, -0.62], "N134": [1.34, -1.21, -0.64], "O175": [-0.73, 0.94, 2.86], "Ga146": [-2.18, -2.32, -0.12], "Ga147": [-3.08, 0.83, -0.12], "Ga149": [0.92, -3.05, -0.15], "Ga136": [2.17, 2.35, 0.03], "Ga120": [0.45, 1.81, -2.64], "Ga117": [-1.74, -0.49, -2.68], "Ga119": [1.36, -1.24, -2.66], "Ga144": [-0.92, 3.13, -0.05], "N105": [0.03, 0.03, -3.26], "Ga139": [3.18, -0.73, -0.06], "O162": [-2.92, 1.28, 1.59], "O198": [1.58, -0.23, 3.3]}, "PBEsol's initial-state changes of the near atoms' lines, with no hole, eV": {"N132 1s": 1.03, "N135 1s": 0.88, "N134 1s": 1.15, "O175 1s": 0.67, "Ga146 2p": 0.52, "Ga147 2p": 0.51, "Ga149 2p": 0.52, "Ga136 2p": 0.49, "Ga120 2p": 0.49, "Ga117 2p": 0.56, "Ga119 2p": 0.61, "Ga144 2p": 0.48, "N105 1s": 0.45, "Ga139 2p": 0.49, "O162 1s": 0.38, "O198 1s": 0.41}}, {"charge": "0", "net_spin_moment_mu_B": 0, "Fermi levels at which our DFT code's HSE06 has it lowest of the charges that stayed at the defect, in eV over the valence edge of GaN where that layer comes nearest, in a gap of 3.21 eV": [1.75, 3.21], "place": "0.6 Å into the GaN from interface 1", "new_bonds_angstrom": {"N132–Ge276": 2.02, "N134–Ge276": 2.03, "N135–Ge276": 2.06}, "atoms_with_a_hole": [{"atom": "Ge276", "which": "added", "place": "0.6 Å into the GaN from interface 1", "bonds_angstrom": {"N132": 2.022, "N134": 2.033, "N135": 2.055}, "bond_angles_degrees": [99, 101, 102], "iao_charge": 0.67, "Ge 2p binding energy from the valence edge of GaN, less that of gaseous GeH₄ from the vacuum, eV": {"HSE06": -8.98, "r²SCAN": -8.56, "PBEsol": -8.29}}, {"atom": "N134", "which": "bonded to the added Ge", "place": "1.6 Å into the GaN from interface 1", "bonds_angstrom": {"Ga149": 1.927, "Ga139": 1.95, "Ga119": 1.952, "Ge276": 2.033}, "iao_charge": -0.85, "N 1s shift, eV": {"HSE06": -0.01, "r²SCAN": 0.0, "PBEsol": -0.01}, "parts_of_PBEsol's_shift_eV": {"initial_state": 0.05, "final_state": -0.06}, "change_eV": {"HSE06": -0.01, "r²SCAN": 0.0, "PBEsol": 0.0}, "parts_of_PBEsol's_change_eV": {"initial_state": 0.15, "final_state": -0.15}}, {"atom": "N132", "which": "bonded to the added Ge", "place": "1.6 Å into the GaN from interface 1", "bonds_angstrom": {"Ga146": 1.943, "Ga117": 1.947, "Ga147": 1.954, "Ge276": 2.022}, "iao_charge": -0.84, "N 1s shift, eV": {"HSE06": -0.1, "r²SCAN": -0.09, "PBEsol": -0.09}, "parts_of_PBEsol's_shift_eV": {"initial_state": -0.04, "final_state": -0.05}, "change_eV": {"HSE06": -0.06, "r²SCAN": -0.05, "PBEsol": -0.05}, "parts_of_PBEsol's_change_eV": {"initial_state": 0.1, "final_state": -0.15}}], "near_atoms_angstrom": {"Ge276": [0.0, 0.0, 0.0], "N132": [-1.72, -0.46, -0.95], "N134": [1.35, -1.19, -0.94], "N135": [0.39, 1.81, -0.89], "O175": [-0.78, 1.03, 2.71], "Ga149": [0.91, -3.0, -0.42], "Ga146": [-2.19, -2.26, -0.39], "Ga136": [2.12, 2.37, -0.24], "Ga147": [-3.06, 0.85, -0.38], "Ga139": [3.14, -0.71, -0.33], "Ga144": [-0.91, 3.15, -0.33], "Ga119": [1.34, -1.2, -2.89], "Ga117": [-1.74, -0.45, -2.9], "Ga120": [0.43, 1.83, -2.86], "O162": [-2.93, 1.3, 1.34], "O198": [1.56, -0.17, 3.14], "N105": [0.02, 0.06, -3.54]}, "PBEsol's initial-state changes of the near atoms' lines, with no hole, eV": {"N132 1s": 0.1, "N134 1s": 0.15, "N135 1s": -0.05, "O175 1s": 0.07, "Ga149 2p": 0.06, "Ga146 2p": 0.06, "Ga136 2p": 0.02, "Ga147 2p": 0.05, "Ga139 2p": 0.06, "Ga144 2p": 0.02, "Ga119 2p": 0.04, "Ga117 2p": 0.01, "Ga120 2p": -0.06, "O162 1s": 0.02, "O198 1s": 0.06, "N105 1s": -0.04}}], "agreement_of_the_functionals_on_the_changes": {"margin": 0.1, "all methods": {"on_each_atom's_sign": {"agree": 4, "disagree": 0, "too_close_to_tell": 2}, "on_each_pair's_order": {"agree": 12, "disagree": 0, "too_close_to_tell": 3}}, "r²SCAN against HSE06": {"on_each_atom's_sign": {"agree": 4, "disagree": 0, "too_close_to_tell": 2}, "on_each_pair's_order": {"agree": 13, "disagree": 0, "too_close_to_tell": 2}, "mean_difference": -0.0433, "mean_absolute_difference_as_percent_of_the_mean_size": 4.9, "mean_absolute_difference_in_changes_between_atoms_as_percent_of_their_mean_size": 4.8}, "PBEsol against HSE06": {"on_each_atom's_sign": {"agree": 4, "disagree": 0, "too_close_to_tell": 2}, "on_each_pair's_order": {"agree": 12, "disagree": 0, "too_close_to_tell": 3}, "mean_difference": -0.118, "mean_absolute_difference_as_percent_of_the_mean_size": 12.3, "mean_absolute_difference_in_changes_between_atoms_as_percent_of_their_mean_size": 11.7}}, "median minutes for one hole on 32 CPUs, with each functional starting from the last one's orbitals": {"PBEsol": 7.4, "r²SCAN": 6.3, "HSE06": 50.6}, "run_times": ["single points of the ground state in VASP, in PBEsol, then r²SCAN, then HSE06, 4 runs (274 to 275 atoms): 3,941 to 10,003 s each on 32 vCPUs (AMD EPYC).", "single points with a core hole in VASP, in PBEsol, then r²SCAN, then HSE06, 11 runs (274 to 275 atoms): 2,746 to 8,382 s each on 32 vCPUs (AMD EPYC, Intel Xeon).", "single points with a core hole in VASP, in PBEsol, then r²SCAN, 2 runs (274 atoms): 1,010 to 1,421 s each on 32 vCPUs (AMD EPYC, Intel Xeon).", "single points with a core hole and no empty bands in VASP, from PBEsol's ground state, in PBEsol, then r²SCAN (274 atoms): 1,368 s on 32 vCPUs (AMD EPYC)."]}